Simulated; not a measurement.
{"formula": "Fe2CoRhP2", "space_group": "Pmc2_1", "property": "magnetic ground state among collinear orders", "method": {"name": "r²SCAN", "program": "dft", "known_error": "On metals of V to Ni other than oxides and halides in our tests, it told rightly whether a magnet has a net moment or is an antiferromagnet in 82 of 96, made strong magnets' net moments 14% too large on average, and gave moments to 13 of 22 that have no magnetic order. Its competing phases and elements may have used any of our builds. Put on one zero, their energies agreed within 0.13 meV per atom in nine of ten, but about one magnetic run in fifty ended in another state."}, "notes": ["The moments are spins alone, and a site's is that within a sphere whose radius is about 0.4 of its atom's shortest bond.", "A label such as Fe1 counts that element's sites, in the structure's order.", "Moments that are too large can reverse the polarisation's sign, as they do in iron.", "r²SCAN puts the magnetic metals Cr, Fe and Co too low in energy beside many of their compounds, so one that has been made can seem unstable, most of all where that element is among its competing phases.", "In our tests r²SCAN made most magnetic metals' net moments too large, a few by over half. A weak moment can be several times too large, and even a large one may not be real."], "caution": "Some of these results are doubtful; see the notes after them.", "values": {"magnetic_order": "ferromagnetic", "kind_of_order_is_decided_in_this_method": true, "net_moment_μB_per_formula_unit": 3.85, "magnetisation_T": 0.66, "site_moments_μB": {"Fe1": 2.56, "Fe2": 0.93, "Co": 0.46, "Rh": 0.13, "P1": -0.04, "P2": -0.04}, "spin_polarisation_at_fermi_level_percent": -40, "list_of_orders": [{"order": "parallel spins", "energy_meV_per_magnetic_atom": 0}, {"order": "spins opposed in none of the Fe1–Fe2 pairs at 2.64 Å, none at 2.71 Å and all of the Fe2–Fe2 pairs at 5.12 Å", "energy_meV_per_magnetic_atom": 17.0}, {"order": "spins opposed in none of the Fe1–Fe2 pairs at 2.64 Å, all at 2.71 Å and none of the Fe2–Fe2 pairs at 5.12 Å", "energy_meV_per_magnetic_atom": 56}, {"order": "spins opposed in all of the Fe1–Fe2 pairs at 2.64 Å, none at 2.71 Å and none of the Fe2–Fe2 pairs at 5.12 Å", "energy_meV_per_magnetic_atom": 146}]}, "structure": {"cell": {"a": 3.558, "b": 6.527, "c": 5.878}, "sites": [["Fe", "2a", 0, 0.0787, 0], ["Fe", "2b", 0.5, 0.1791, 0.3302], ["Co", "2a", 0, 0.3189, 0.6103], ["Rh", "2b", 0.5, 0.4066, 0.9421], ["P", "2a", 0, 0.3655, 0.236], ["P", "2b", 0.5, 0.1279, 0.6982]], "relaxed_in": "r²SCAN", "starting_structure": "a calculated one from the Open Quantum Materials Database"}, "ground_state": {"method": "r²SCAN", "program": "dft", "energy_above_hull_meV_per_atom": 44}, "notes_on_the_results": {"notes": ["By their coarse meshes of k-points, the list's energies can be several meV off.", "The polarisation is averaged over about 0.1 eV, and is negative since it favours the minority spin.", "This is the lowest state found from 38 collinear starts. The list's distances and energies, per Fe, are from rougher runs with fewer k-points, on the structure relaxed from parallel spins. With the two compared states relaxed and with the full k-points, the best other state lies 12.7 meV per Fe higher. The list leaves out further states, from +58 up."]}}